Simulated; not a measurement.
{"material": "amorphous Si₇₃Al₁₅Sr₁₂ oxide", "nominal_atomic_percent": {"Al": 5.35, "O": 64.35, "Si": 26.02, "Sr": 4.28}, "how_its_cells_were_made": "The learned potential PET-MAD-S 1.6 cooled 6 melts of about 100 atoms (starting temperature 4100 to 4500 K) at 91 to 98 K/ps, with its pressure corrected to DFT's, to 45% of their starting temperature, and then to 300 K in a few ps. VASP, in r²SCAN+rVV10 without spin, then relaxed each glass's atoms and volume at 0 K. Springs kept the hot anions from pairing. So fast a quench leaves more disorder than a real glass has, and the composition may really crystallise or unmix.", "cell": "Number 6 of 6. One cell's values scatter about the glass's.", "atoms_in_the_cell": {"Al": 6, "O": 65, "Si": 26, "Sr": 4}, "structure": {"method": "A learned potential's quench, last relaxed in r²SCAN+rVV10 by our DFT code.", "cubic_cell_side_angstrom": 11.148, "positions_angstrom": {"Al": [[0.81, 6.57, 10.72], [2.17, 10.23, 6.74], [0.78, 9.58, 0.35], [1.4, 5.32, 4.59], [10.82, 6.89, 2.1], [6.64, 3.15, 7.34]], "O": [[9.76, 1.21, 9.51], [9.43, 5.54, 7.33], [7.09, 4.57, 6.47], [3.15, 11.1, 5.57], [4.53, 7.11, 5.97], [5.01, 3.88, 2.96], [1.94, 1.19, 10.2], [2.7, 4.69, 1.87], [3.41, 4.23, 8.19], [2.8, 4.2, 4.43], [3.72, 0.05, 3.06], [0.4, 2.22, 5.01], [2.12, 6.81, 5.14], [8.94, 7.28, 9.26], [1.49, 9.7, 9.88], [4.32, 7.21, 8.51], [1.05, 0.71, 3.06], [0.28, 7.91, 0.59], [7.69, 1.23, 4.98], [10.5, 8.35, 3.08], [7.49, 8.68, 7.67], [0.62, 5.69, 3.1], [5.6, 10.86, 4.83], [0.04, 6.06, 9.22], [5.86, 3.45, 8.89], [10.61, 10.7, 0.34], [6.77, 5.8, 2.97], [3.93, 10.58, 10.4], [3.79, 8.86, 4.25], [4.04, 6.32, 3.42], [5.03, 9.42, 7.23], [9.4, 3.62, 5.57], [8.51, 9.98, 2.25], [7.15, 1.04, 2.38], [0.72, 4.56, 6.06], [2.49, 6.73, 10.28], [9.58, 0.25, 7.03], [0.62, 10.33, 6.06], [9.39, 9.98, 4.84], [9.09, 6.36, 2.1], [2.67, 0.11, 8.06], [8.14, 2.37, 7.9], [6.25, 9.94, 9.53], [4.83, 5.46, 10.26], [4.89, 8.07, 10.91], [10.02, 8.79, 7.2], [8.12, 0.33, 0.1], [6.84, 0.03, 7.19], [6.83, 4.12, 0.98], [8.74, 5.94, 4.81], [10.8, 2.55, 7.51], [2.86, 1.65, 1.4], [0.37, 3.24, 2.56], [0.2, 5.5, 0.82], [2.03, 10.15, 1.39], [8.8, 4.83, 9.9], [7.9, 8.08, 3.74], [2.62, 8.57, 7.12], [7.58, 3.34, 3.41], [9.1, 9.81, 9.47], [1.34, 3.46, 0.21], [9.63, 1.59, 3.24], [5.6, 2.08, 6.33], [3.86, 3.01, 10.53], [6.07, 10.12, 0.96]], "Si": [[9.16, 9.11, 3.49], [8.94, 8.64, 8.39], [4.15, 8.1, 7.19], [6.38, 0.75, 5.79], [9.49, 11.04, 10.44], [8.15, 6.52, 3.43], [2.5, 10.93, 9.63], [9.54, 1.58, 7.93], [4.07, 6.89, 10.08], [2.5, 2.37, 0.0], [7.44, 10.88, 1.47], [8.05, 1.8, 3.52], [10.22, 10.12, 6.23], [3.67, 4.74, 3.15], [3.59, 7.3, 4.64], [5.22, 9.71, 10.77], [6.54, 4.23, 2.53], [0.07, 1.92, 3.42], [8.58, 4.95, 6.06], [1.09, 4.37, 1.61], [10.89, 3.27, 6.05], [4.07, 10.46, 4.43], [6.41, 9.83, 7.93], [2.39, 0.32, 2.19], [4.43, 4.04, 9.41], [9.6, 5.79, 8.93]], "Sr": [[7.74, 2.75, 10.45], [1.88, 6.11, 7.65], [7.41, 6.27, 0.17], [3.08, 2.38, 6.41]]}}, "density": {"method": "The volume that VASP's r²SCAN+rVV10 gave after the learned potential's quench.", "known_error": "It was 4% from the measured density (root mean square) in 45 oxide glasses and dense films.", "g_per_cm3": 2.74}, "thermal_conductivity": {"method": "Calculated by the harmonic theory of Allen and Feldman, in r²SCAN+rVV10 without spin, by our plane-wave PAW DFT code. That relaxed the cell's atoms again at its volume, to 0.003 eV/Å, and found its force constants by perturbation theory, at 500 eV and Γ. They were interpolated to 4×4×4 wavevectors, with the long-ranged forces of the Born charges. A mode's diffusivity sums its couplings to the others by the heat flux, and we gave that sum's delta function a Gaussian's standard deviation of 1.5 meV, which is four spacings of the lower half of the modes. The modes have Bose–Einstein statistics, and the structure is frozen at every temperature. Anharmonicity, the long free paths of sound waves, any electrons' heat and a film's interfaces are left out.", "known_error": "It usually reads low, and it failed its check on films. For about 55 bulk oxide glasses at room temperature, it gave a median 0.8 of the measured value, and 0.65 to 1.1 for eight in ten. About a quarter of those were measured as diffusivities, which we multiplied by our own heat capacities. For 19 oxide and nitride films the median was 0.8 too, but that range was 0.5 to 1.6, and it predicted the changes between one laboratory's films no better than assuming none. In–Zn and In–Ga–Zn oxides read 0.45 to 0.75, and no oxide of Hf or Zr could be checked. Other temperatures are nearly unchecked, and the cold values can be much lower still, as Si₃N₄'s was at 100 K.", "at_300_k_w_per_m_k": 0.945, "along_x_y_and_z_at_300_k_w_per_m_k": [0.9, 0.982, 0.953], "by_temperature_w_per_m_k": {"100 K": 0.451, "150 K": 0.64, "200 K": 0.774, "250 K": 0.872, "300 K": 0.945, "400 K": 1.05, "500 K": 1.11, "600 K": 1.15}}, "dielectric_response": {"method": "Perturbation theory in r²SCAN+rVV10 by our DFT code, on a shifted 2×2×2 mesh, with the ions' part from the harmonic modes at Γ. One soft mode can dominate that part in a cell.", "known_error": "These weren't themselves checked against measurements. In 356 oxide cells both constants were a median 2% above those of a method in VASP, whose static constant erred by about 25% against measured oxides. That one was 1.6 to 1.8 times too high for five of nine films with much La or Zr, and only 0.4 to 0.6 of the four highest measured constants, those of Nb₂O₅, SrTa₂O₆, LaLuO₃ and a bismuth borate.", "electronic_dielectric_constant": 2.38, "static_dielectric_constant": 5.44, "mean_born_charges_e": {"Al": 2.64, "O": -1.68, "Si": 3.22, "Sr": 2.41}}, "run_times": ["r²SCAN+rVV10 relaxation, perturbation theory with a field and Allen–Feldman sums in our DFT code (101 atoms): 456 s on 16 vCPUs (AMD EPYC)."]}